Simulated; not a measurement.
{"formula": "Ca2PtAlO6", "space_group": "P2_1/c", "property": "Bader charges", "method": {"name": "r²SCAN, with Bader's analysis of the density", "program": "our DFT code", "known_error": "In our tests on over 100 crystals, our DFT code's and VASP's mean charges of an element differed by 0.01 e in the median, and by about 0.3 e at most, in perchlorates, where our DFT code's match a calculation with all the electrons."}, "notes": ["A Bader charge is not an oxidation state: in a salt it's usually smaller, and in an alloy it also counts how the atoms share the space.", "Our own script averages the atoms' charges, and gives any maximum of the density on a bond between two like atoms of a non-metal or metalloid to those atoms.", "Electrons between the atoms, as in an electride, count as an atom's unless the density has a maximum there.", "The values leave out spin–orbit coupling."], "values": {"mean_charges_e": {"Ca": 1.6, "Pt": 1.78, "Al": 2.6, "O": -1.26}, "mean_basin_volumes_Å3": {"Ca": 10.9, "Pt": 11.5, "Al": 3.2, "O": 11.9}}, "structure": {"cell": {"a": 5.312, "b": 5.4, "c": 9.214, "beta": 125.18}, "sites": [["Ca", "4e", 0.2396, 0.0474, 0.75], ["Pt", "2a", 0, 0, 0], ["Al", "2d", 0.5, 0, 0.5], ["O", "4e", 0.1688, 0.201, 0.4588], ["O", "4e", 0.2574, 0.7126, 0.4569], ["O", "4e", 0.3373, 0.0188, 0.2561]], "relaxed_in": "r²SCAN", "starting_structure": "a calculated one from the Alexandria database"}, "ground_state": {"method": "r²SCAN", "program": "our DFT code", "energy_above_hull_meV_per_atom": 42, "magnetic_order": "none"}, "run_times": {"this_property": ["Our DFT code, r²SCAN single point with Bader charges (20 atoms, 420 k-points): 20 s on 16 vCPUs (AMD EPYC)."]}}